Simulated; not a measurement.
{"formula": "Y3Pt4Al4", "space_group": "Immm", "property": "electric field gradients and quadrupole couplings", "method": {"name": "r²SCAN", "program": "dft", "known_error": "These runs use's own PAW data, which differ from the ground state's."}, "notes": ["The gradients are for atoms at rest. Vzz is the tensor's principal value of largest size. A coupling is the size of eQVzz/h, for the isotope's tabulated quadrupole moment Q (Stone, IAEA, INDC(NDS)-0833, 2021). A site's number counts its element's sites in the structure's order.", "Spin–orbit coupling is left out, which can move the gradients at and beside Pt. In our tests it moved some heavy elements' by next to nothing, and Bi's in Bi₂Se₃ by over half."], "caution": "Some of these results are doubtful; see the notes after them.", "values": {"sites": {"Y1": {"Vzz_1e21_V_per_m2": 2.82, "asymmetry": 0.53}, "Y2": {"Vzz_1e21_V_per_m2": -4.9, "asymmetry": 0.61}, "Pt1": {"Vzz_1e21_V_per_m2": -34.5, "asymmetry": 0.5, "Vzz_axis": "along c"}, "Pt2": {"Vzz_1e21_V_per_m2": -15.2, "asymmetry": 0.99}, "Al": {"Vzz_1e21_V_per_m2": 1.41, "asymmetry": 0.27, "isotope": "27Al", "quadrupole_coupling_size_MHz": 4.99, "highest_NQR_line_MHz": 1.48}}}, "structure": {"cell": {"a": 4.118, "b": 7.168, "c": 14.11}, "sites": [["Y", "2a", 0, 0, 0], ["Y", "4j", 0.5, 0, 0.3805], ["Pt", "4h", 0, 0.205, 0.5], ["Pt", "4i", 0, 0, 0.217], ["Al", "8l", 0, 0.3025, 0.3221]], "relaxed_in": "r²SCAN", "starting_structure": "a guess, made by putting other elements into a known structure and scaling its cell"}, "ground_state": {"method": "r²SCAN", "program": "dft", "energy_above_hull_meV_per_atom": 14, "magnetic_order": "none"}, "notes_on_the_results": {"notes": ["By Löwdin's projections in the DFT code, Pt1's d orbitals hold 9.07 electrons, and dxy + dx²−y² − (dxz + dyz)/2 − dz² is +0.05, with z along the axis of Vzz; Pt2's d orbitals hold 9.03 electrons, and dxy + dx²−y² − (dxz + dyz)/2 − dz² is +0.04, with z along the axis of Vzz. These counts move charge from anions to cations, so they compare only between sites with like neighbours, and to about 0.03 electron. A positive imbalance makes Vzz more positive, but uneven p orbitals, which aren't counted, often outweigh it.", "The gradient at Pt1 and Pt2 is what is left of large parts that cancel.", "At Y1, Y2 and Al, a coarser mesh of k-points may change the gradient by up to a quarter, or by 0.04 × 10²¹ V/m² where it is small.", "We haven't compared a gradient at Pt1 and Pt2 with measurement, so the known error doesn't cover it.", "Where the asymmetry is near 1, Vzz's sign and axis say little."]}, "run_times": {"this_property": ["r²SCAN single point with electric field gradients (11 atoms, 1,024 k-points): 88 s on 4 vCPUs (Intel Xeon).", "r²SCAN single point with electric field gradients on a coarser k-mesh as a check (11 atoms, 432 k-points): 36 s on 4 vCPUs (Intel Xeon).", "r²SCAN single point (11 atoms, 432 k-points): 27 s on 4 vCPUs (AMD EPYC).", "Together these used 10 vCPU-minutes."]}}